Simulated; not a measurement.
{"formula": "Mg2Zn3SeS4", "space_group": "I-4m2", "property": "point defect", "of": {"defect": "Mg on Zn's site", "site": ["Zn", "4e", 0, 0, 0.4066]}, "method": {"name": "r²SCAN supercell at one k-point, searched from several starting structures in PBEsol, corrected for its size, and set against HSE06's band edges", "program": "VASP 6.6.1, with our DFT code for the band edges and the permittivity, and pydefect 0.10.1 for the correction"}, "notes": ["An electron that might trap itself beside it wasn't sought. Only the nearest neighbours are listed, so longer bonds may be left out. HSE06 often makes so wide a gap too narrow, by a few tenths of an eV or, in the widest, by over 2 eV, so levels may lie further from one edge or both than is given, and one just inside the true gap may be missed. The edges' error also passes into the formation energies of charged states, and of those with a shallow or localised carrier.", "The remaining notes are on the crystal's structure and ground state.", "The gap in r²SCAN is typically 20 to 30% too narrow, by our tests."], "caution": "Some of these results are doubtful; see the notes after them.", "values": {"host_band_gap_eV": 3.53, "stable_charges": [0], "transition_levels": [], "formation_energy_with_fermi_level_at_valence_band_top_eV": {"+2": 0.81, "0": 0.02}, "formation_energy_with_fermi_level_in_mid_gap_eV": 0.02, "growth_for_these_energies": {"favours_the_defect": "most", "chemical_potentials_from_elements_at_0_K_eV": {"Mg": -1.39, "Zn": 0.0}, "in_equilibrium_with": ["the phases into which the crystal would decompose, in its place", "solid MgS from the Materials Project", "solid ZnS from the Materials Project"]}}, "structure": {"cell": {"a": 3.917, "c": 27.898}, "sites": [["Mg", "4e", 0, 0, 0.1925], ["Zn", "2a", 0, 0, 0], ["Zn", "4e", 0, 0, 0.4066], ["Se", "2c", 0, 0.5, 0.25], ["S", "4f", 0, 0.5, 0.0467], ["S", "4f", 0, 0.5, 0.6403]], "relaxed_in": "r²SCAN", "starting_structure": "a calculated one, made by putting other elements into a structure from the Materials Project or the Crystallography Open Database and relaxing it with the learned potential PET-OMat"}, "ground_state": {"method": "r²SCAN", "program": "our DFT code", "energy_above_hull_meV_per_atom": 41, "magnetic_order": "none"}, "notes_on_the_results": {"notes": ["Charges from +2 to −2 were calculated, in a supercell of 90 atoms whose images lie 11.7 Å apart. There, at one mean-value k-point, away from Γ, VASP relaxed 17 defect structures with PBEsol, and then, with r²SCAN, the best at each charge that the defect held. A relaxation stops, often at its first step in the second functional, once it is predicted to gain under 4 meV more in the first or 8 meV in the second, and that gain is counted. One that runs out of steps may have up to 50 meV left. The size correction (after Kumagai and Oba) uses a static permittivity of 7.5 to 7.9 by axis. Of two sites it is on the one that is lowest at a charge of 0, by 0.03 eV in PBEsol. Its other charges were started only there, and on another site its levels may differ.", "Aligned by the mean electrostatic potential, HSE06's valence-band top lies 0.45 eV below r²SCAN's, and its conduction-band bottom 0.12 eV above r²SCAN's, whose gap is 2.96 eV with the supercell's settings. Unless it is said below, a deep level stays put while those edges move, so its depth changes by that edge's shift.", "The defect is neutral at every Fermi level, with no level in the gap. No positive state was found to be stable in the gap (though the crossing (+2/0) lies only 0.40 eV inside the valence band).", "At a charge of 0, it has 4 S at 2.45 Å, where Zn had 4 S at 2.35 Å.", "At a charge of +2 it or the atoms near it can rearrange, but the best such structure that was found misses being stable by 0.79 eV where it comes nearest: it has 4 S at 2.34 to 2.49 Å, where Zn had 4 S at 2.35 Å, and lies 0.5 Å off the site, and 2 S atoms have moved 0.9 Å off their sites, and two S have formed a bond of 2.13 Å.", "These energies put the crystal 41 meV per atom above its competing phases of other formulas, so it is taken as level with them, which narrows the chemical potentials' range or fixes them."], "on_the_method": {"known_error": "This sort of defect wasn't checked systematically, but donors' levels deeper than 0.1 eV were 0.4 eV from measured ones on average, and anion vacancies' 0.6 eV; formation energies were 0.5 eV off for Schottky and Frenkel pairs, nearly all in halides, and a like calculation of neutral oxygen vacancies was 0.8 eV off."}}, "run_times": {"this_property": ["Our DFT code, r²SCAN single point (10 atoms, 49 k-points): 7 s on 4 vCPUs (AMD EPYC).", "Our DFT code, HSE06 single point with band energies (10 atoms, 49 k-points, bands at 2 k-points): 62 s on 16 vCPUs (AMD EPYC).", "Our DFT code, r²SCAN single point with band energies (10 atoms, 144 k-points, bands at 4 k-points): 10 s on 4 vCPUs (AMD EPYC).", "Our DFT code, r²SCAN DFPT Γ-point phonons, permittivity and Born charges with their ground state (10 atoms, 81 k-points, further k-points of its own for the field's response): 51 s on 4 vCPUs (AMD EPYC 9R45).", "pydefect, finite-size charge corrections, 15 runs: 2 to 6 s each on 4 vCPUs (AMD EPYC), summing to 39 s.", "Its runs, timed or not, include those on the perfect crystal, and any on an element, but not those behind its hull of competing phases."]}}